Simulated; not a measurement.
{"formula": "Na3As", "space_group": "P6_3/mmc", "property": "infrared spectrum", "method": {"name": "r²SCAN, from the harmonic vibrations at Γ and the Born charges", "program": "dft", "known_error": "In our tests of r²SCAN on 200 measured infrared and Raman lines of 41 crystals, half of the frequencies were within 1.6% and nine in ten within 7%, soft ones worst, but no intensity was compared with a measurement."}, "notes": ["Only a few kinds of bond are examined in naming a mode's motion, so it may also stretch others.", "The lines are at their harmonic, transverse frequencies. Stability away from Γ wasn't calculated. Intensities are areas, averaged over directions and for a mole of the formula as it's written. A relative one has the largest as 100, and is null where symmetry forbids the line. Brackets give the direction of the field that is absorbed. Only the main shares of the kinetic energy are given."], "structure": {"cell": {"a": 5.04, "c": 8.976}, "sites": [["Na", "2b", 0, 0, 0.25], ["Na", "4f", "1/3", "2/3", 0.5808], ["As", "2c", "1/3", "2/3", 0.25]], "relaxed_in": "r²SCAN", "starting_structure": "a calculated one from the Materials Project"}, "values": {"infrared_active_lines": 4, "strongest_line_cm-1": 120, "its_intensity_km_per_mol": 307, "total_intensity_km_per_mol": 621, "highest_polar_longitudinal_frequency_cm-1": 224, "lines": [{"frequency_cm-1": 63, "symmetry": "E2g", "relative_intensity": null, "raman_active": true, "kinetic_energy": "As 78%, Na 22%"}, {"frequency_cm-1": 91, "symmetry": "E2u", "relative_intensity": null, "raman_active": false, "kinetic_energy": "Na 100%"}, {"frequency_cm-1": 98, "symmetry": "B1g", "relative_intensity": null, "raman_active": false, "kinetic_energy": "Na 70%, As 30%"}, {"frequency_cm-1": 102, "symmetry": "A2u (∥ c)", "relative_intensity": 12, "raman_active": false, "kinetic_energy": "Na 83%, As 17%"}, {"frequency_cm-1": 120, "symmetry": "E1u (⊥ c)", "relative_intensity": 100, "raman_active": false, "kinetic_energy": "Na 62%, As 38%", "motion": "stretches Na–As"}, {"frequency_cm-1": 125, "symmetry": "B1g", "relative_intensity": null, "raman_active": false, "kinetic_energy": "Na 60%, As 40%"}, {"frequency_cm-1": 145, "symmetry": "E1g", "relative_intensity": null, "raman_active": true, "kinetic_energy": "Na 100%"}, {"frequency_cm-1": 149, "symmetry": "E2g", "relative_intensity": null, "raman_active": true, "kinetic_energy": "Na 90%", "motion": "stretches Na–As"}, {"frequency_cm-1": 162, "symmetry": "B1g", "relative_intensity": null, "raman_active": false, "kinetic_energy": "Na 70%, As 30%"}, {"frequency_cm-1": 162, "symmetry": "A2u (∥ c)", "relative_intensity": 54, "raman_active": false, "kinetic_energy": "Na 69%, As 31%", "motion": "stretches Na–As"}, {"frequency_cm-1": 205, "symmetry": "A1g", "relative_intensity": null, "raman_active": true, "kinetic_energy": "Na 100%"}, {"frequency_cm-1": 211, "symmetry": "E1u (⊥ c)", "relative_intensity": 36, "raman_active": false, "kinetic_energy": "Na 90%", "motion": "stretches Na–As"}, {"frequency_cm-1": 213, "symmetry": "E2g", "relative_intensity": null, "raman_active": true, "kinetic_energy": "Na 88%", "motion": "stretches Na–As"}, {"frequency_cm-1": 217, "symmetry": "B2u", "relative_intensity": null, "raman_active": false, "kinetic_energy": "Na 100%"}]}, "ground_state": {"method": "r²SCAN", "program": "dft", "energy_above_hull_meV_per_atom": 0, "magnetic_order": "none"}, "notes_on_the_results": {"notes": ["By symmetry, the optical modes are A1g + E1g + 3E2g, seen in Raman spectra alone; 2A2u + 2E1u, seen in infrared spectra alone; and 3B1g + B2u + E2u, seen in neither.", "The Born charges, as means over directions and each element's atoms, are 0.91 for Na and −2.74 for As. A line's dipole needn't follow from the mean Born charges, since their principal values run from 0.52 to 1.08 for Na.", "The remaining notes are on the crystal's structure and ground state.", "At its size, the gap in r²SCAN is typically 20 to 40% too narrow, by our tests, and can be under half the real one."]}, "run_times": {"this_property": ["r²SCAN DFPT Γ-point phonons, permittivity and Born charges with their ground state (8 atoms, 320 k-points, further k-points of its own for the field's response): 54 s on 16 vCPUs (Intel Xeon)."]}}